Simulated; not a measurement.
{"formula": "CaB2S4", "space_group": "Cc", "property": "orbital make-up of the electronic states", "method": {"name": "r²SCAN, with Löwdin's projections of the states", "program": "our DFT code", "known_error": "In our tests on 61 crystals, our DFT code and VASP agreed within 0.05 eV on a centre and 1 point on a share nine times in ten, but another choice of orbitals often changes a share by 10 to 60% of itself, and typically moves a centre by 0.1 eV, or by 0.3 for an early metal's d and 0.7 for a metal's p."}, "notes": ["Our DFT code projects the states on free atoms' orbitals, made orthogonal by Löwdin's method, and our own script averages over energy, so counts and shares are approximate.", "A shell's centre is the mean energy of the middle 80% of its filled states, over all its element's atoms, and its marks are the means around their 10% and 90% points. Its count includes its share of the bonds, so a formally empty shell has one too.", "Energies are from the valence-band top, and states are counted down to −17 eV. A shell may have gaps between its marks, so its centre is a mean and needn't be a level. Weight in a distant band can pull a mark far out, and the centre too.", "The shares of the highest filled and the lowest empty state are means over any states that are degenerate with them. Those within 0.3 eV can differ, since a flatter band nearby can outweigh that state.", "The rest of the states lies in shells that aren't named, such as most elements' outer s, or in no orbital, as between the atoms. Most metals' empty p shells aren't projected on, so their neighbours' counts and shares take in part of that weight.", "The empty d shell of Ca is projected on for the shares, and not for the counts.", "The d shell of Ca is wide enough to take in part of the neighbours' states, so its weight in the filled states can be too high.", "The remaining notes are on the crystal's structure and ground state.", "The gap in r²SCAN is typically 20 to 30% too narrow, by our tests."], "structure": {"cell": {"a": 6.468, "b": 14.626, "c": 6.046, "beta": 111.16}, "sites": [["Ca", "4a", 0, 0.1563, 0], ["B", "4a", 0.0772, 0.4814, 0.8699], ["B", "4a", 0.3003, 0.1408, 0.5397], ["S", "4a", 0.0972, 0.229, 0.4672], ["S", "4a", 0.2668, 0.495, 0.6932], ["S", "4a", 0.3167, 0.0603, 0.7705], ["S", "4a", 0.4604, 0.1408, 0.3475]], "relaxed_in": "r²SCAN", "starting_structure": "a calculated one from the Open Quantum Materials Database"}, "values": {"filled_shells": {"B 2p": {"electrons_per_atom": 2.3, "centre_eV": null, "lower_mark_eV": null, "upper_mark_eV": -2.0}, "S 3p": {"electrons_per_atom": 4.5, "centre_eV": -2.61, "lower_mark_eV": -6.3, "upper_mark_eV": -0.5}}, "shares_within_0.3_eV_of_the_valence_band_top_percent": {"S 3p": 91, "Ca 3d": 4, "B 2p": 2, "the rest": 3}, "shares_within_0.3_eV_of_the_conduction_band_bottom_percent": {"B 2p": 34, "Ca 3d": 30, "S 3p": 18, "the rest": 18}, "shares_of_the_highest_filled_state_percent": {"S 3p": 93, "Ca 3d": 4, "B 2p": 1, "the rest": 2}, "shares_of_the_lowest_empty_state_percent": {"B 2p": 34, "Ca 3d": 32, "S 3p": 17, "the rest": 17}}, "ground_state": {"method": "r²SCAN", "program": "our DFT code", "energy_above_hull_meV_per_atom": 50, "magnetic_order": "none"}, "notes_on_the_results": {"notes": ["Part of B 2p lies far down, among the s bands, which pull its lower mark down to −13.3 eV, and can pull its centre too, which comes out at −6.45 eV, so neither is given as a value.", "The remaining notes are on the crystal's structure and ground state.", "Another structure of this formula, one built by analogy with a form of CaGa₂S₄, in space group Cccm, lies 50 meV per atom below the crystal."]}, "run_times": {"this_property": ["Our DFT code, r²SCAN single point with density of states, 2 runs (14 atoms, 5×5×5 k-mesh, 10×10×10 k-mesh for the density of states): 45 to 49 s each on 16 vCPUs (AMD EPYC).", "Of these, the runs added for the analysis of the shells (methods run: r²SCAN) used 13 vCPU-minutes.", "Of these, the runs added for the analysis of the band edges (methods run: r²SCAN) used 12 vCPU-minutes.", "A calculation may also rest on runs that weren't added for it."]}}